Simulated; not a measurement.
{"property": "capture of carriers at a defect's level", "host": "silicon", "formula": "Si", "space_group": "Fd-3m", "defect": "Sb on a site of Si next to a vacancy of Si", "symbol": "Sb_Si–v_Si", "level": "(+1/0)", "series": ["Capture at the levels of Sb_Si–v_Si in silicon", "Capture at the (+1/0) level of Sb_Si in silicon, alone and with a neighbouring defect", "Capture at the (+1/0) level of v_Si in silicon, alone and with a neighbouring defect"], "method": "Every value is calculated by DFT, and not measured, in our plane-wave PAW DFT code. Each is under its method's name: the screened hybrid HSE06; DD-r²SCAN, which is r²SCAN with a share of 1/ε∞ = 0.089 of unscreened exact exchange; the middle-range hybrid HISS; or plain r²SCAN, whose gap is too narrow. The cell has 216 sites, on r²SCAN's lattice, with a shifted 2×2×2 k-mesh and smooth cutoffs centred on 300 eV (HSE06, DD-r²SCAN, HISS and r²SCAN). Each charge's start came from a search of many sites, shapes and spins in r²SCAN and HSE06, on an earlier build. HSE06 relaxed those starts. To find two states that a downhill path joins, one charge's structure is then given the other charge and relaxed. Each method relaxed both states at those spins, and followed each along the line through the minima, with closed shells kept unpolarised. Lower electronic states were searched for at both minima's structures, and not at the other points. The points take a looser SCF tolerance than the default, which moved a test's energy by under 0.2 meV. Where the carrier leaves its orbital on the defect, the difference of the two curves is extended as a straight line. Levels have Kumagai and Oba's correction (Phys. Rev. B 89, 195205), and count from that method's own band edges. Cross-sections follow Alkauskas, Yan and Van de Walle (Phys. Rev. B 90, 075202), on each method's anharmonic curves. All take HSE06's electron–phonon coupling with the bands within 26 meV of the edge, uncorrected for the cell's charge, and a point charge's Sommerfeld factor at HSE06's harmonic mean mass. That analysis is by our own code. There is no spin–orbit coupling, dispersion term, vibrational entropy or narrowing of the gap by vibrations.", "lab_check": {"result": "This kind missed most of the marks that were set before it was compared with measurements. Only its levels passed. The figures are HSE06's, mostly for Si, Ge and GaN, and no gate oxide or silicon nitride was checked.", "levels": "Passed in HSE06 and DD-r²SCAN, and missed in the other two. 55 of 57 were found, and missed by 0.13 eV on average (10% of the gap), and by up to 0.67. DD-r²SCAN's missed by 0.13, HISS's by 0.18 and r²SCAN's by 0.28. Differences within a host missed by 0.14 eV, which is 90% of their mean size, though those over 0.2 eV had the right sign in 93% of pairs. The only three in oxides (Ga₂O₃ and ZnO) were all about 0.4 eV too shallow (34 to 71% of their depth). HSE06's gaps of GaN and AlN are 8% too narrow, and the other hybrids' 5 to 16% too wide. Oxides' gaps may be further off.", "relaxation_energies": "Missed. 20 were too large by 0.17 eV on average (53% of the measured mean), as an offset and not a factor, and the other hybrids' were larger still. In GaN about 0.07 eV of that comes from how the measured ones are defined. Changes within a host were good to 28%, and those over 0.1 eV had the right sign in 96% of pairs. Ten phonon energies were 37% too low, largely as they leave out the ions beyond the cell.", "light": "Missed. All 16 energies were too low, by 0.45 eV on average (17%; DD-r²SCAN's missed by 12% and HISS's by 11%) and by up to 1.3 in ZnO, though changes over 0.2 eV within a host all had the right sign. Ten widths in GaN were within 11% on average, but their order was unreliable.", "cross_sections": "Missed badly. 30 of 44 got a value. The 16 that release under three times their relaxation energy were off by a median factor of 10, and by up to 10⁵. The other 14 were off by a median factor of about 6,000, and by up to 10¹⁰ or more, nearly all too low, as were all 7 at attractive centres.", "barriers": "Missed. The cross-sections' own had a value for only 11, which missed by 0.02 eV on average, or as much as their size. Of the 16 classical barriers on the curves, 8 were under 0.1 eV, and the rest were 0.12 to 2.3 eV. So a high barrier or a small cross-section here doesn't show that the real capture is slow."}, "known_error": "A random sample, of 69 levels of 25 defects, was repeated in HSE06 in a cell about twice as large, at one k-point. In gaps over 2 eV the levels moved by 0.3% of the gap on average, the relaxation energies by 1.5% of their mean and the barriers by 5% of theirs. In narrower gaps those were 1.3%, 7% and 27%, the last mostly in a few cases. Cross-sections typically moved under twofold, but at worst by over 10⁵ (in Ge). By the later, fuller set of those repeats, about one in nine distances between the minima, and one in seven Huang–Rhys factors, moved by 10% or more. Searching 26 crossings in all coordinates changed their barriers by about 20% of their mean, and lowered 5 by over 0.1 eV. In a small cell, VASP's HSE06 repeated 172 sums of the two relaxation energies to 0.3% of their mean in the wider gaps, and to 0.5% in the narrower. In one more it ended in another electronic state, and was 55% higher. A barrier that rests on an extended curve is rough. Searching 61 defects again, with three times the random moves, found a lower state at 7 of their 183 stable charges (4%).", "definitions": "Q is the mass-weighted distance along the straight line from the higher charge's minimum (x = 0) to the lower's (x = 1). A charge's relaxation energy is its energy at the other's structure above its own minimum. Its phonon energy is from the cell's curvature along Q about that minimum, and its Huang–Rhys factor counts the phonons in its relaxation. A barrier on the curves is the least classical energy at which the two states meet, with the carrier at its band's edge. Tunnelling or a crossing off the line can make a real activation energy far lower, and a repulsive centre's field adds to it. Marcus's is (released − λ)²/4λ, for the mean relaxation energy λ, where the two are within twofold. A capture is inverted if it releases more than the final charge's relaxation energy. Light's energies are vertical ones, between the level and that band's edge. They're given where they lie in the gap and both charges keep the carrier on the defect, and don't show that it glows. A width is at half height, for a Gaussian. It takes one vibration along the line for all those in the cell, and so is narrower than they would give wherever soft and stiff ones both take part. A cross-section is for direct capture by many phonons alone, into one final structure, and is the coefficient over √(3kT/m), with the density-of-states mass. It leaves out capture through excited or hydrogen-like states, other vibrations, Auger capture and light, so a real one can be far larger. The carrier is taken to be in its band, though many oxides trap holes by themselves. A host's atom between the sites, with an empty site beside it, has sometimes just swung aside by about 1 Å, with its bonds whole. A small v is a vacancy.", "notes_with_values_in_HSE06_unless_they_name_another_method": ["Some of these results are doubtful; see the notes after them."], "band_gap_eV": {"HSE06": 1.14, "DD-r²SCAN": 1.15, "HISS": 1.42, "r²SCAN": 0.77}, "level_above_valence_band_eV": {"HSE06": 0.2, "DD-r²SCAN": 0.16, "HISS": 0.31, "r²SCAN": 0.03}, "distance_between_the_minima_u½Å": {"HSE06": 1.66, "DD-r²SCAN": 1.51, "HISS": 1.71, "r²SCAN": 1.44}, "longest_move_of_an_atom_Å": {"HSE06": 0.21, "DD-r²SCAN": 0.16, "HISS": 0.23, "r²SCAN": 0.1}, "states": [{"charge": 1, "net_spin_μB": 0, "structure_in_HSE06": "One Sb lies 0.34 Å from a 4-fold site of Si, with 3 Si at 2.56 to 2.62 Å. A 4-fold site of Si is empty, 2.04 Å from the Sb.", "relaxation_energy_eV": {"HSE06": 0.11, "DD-r²SCAN": 0.1, "HISS": 0.15, "r²SCAN": 0.07}, "phonon_energy_meV": {"HSE06": 19, "DD-r²SCAN": 19, "HISS": 22, "r²SCAN": 17}, "Huang_Rhys_factor": {"HSE06": 5.9, "DD-r²SCAN": 5.0, "HISS": 7.1, "r²SCAN": 4.1}}, {"charge": 0, "net_spin_μB": 1, "structure_in_HSE06": "One Sb lies 0.32 Å from a 4-fold site of Si, with 3 Si at 2.57 to 2.59 Å. A 4-fold site of Si is empty, 2.04 Å from the Sb.", "relaxation_energy_eV": {"HSE06": 0.13, "DD-r²SCAN": 0.11, "HISS": 0.16, "r²SCAN": 0.08}, "phonon_energy_meV": {"HSE06": 21, "DD-r²SCAN": 21, "HISS": 23, "r²SCAN": 18}, "Huang_Rhys_factor": {"HSE06": 6.4, "DD-r²SCAN": 5.3, "HISS": 7.2, "r²SCAN": 4.3}}], "electron_capture": {"reaction": "Sb_Si–v_Si(+1) + e⁻ → Sb_Si–v_Si(0)", "centre": "attractive", "energy_released_eV": {"HSE06": 0.94, "DD-r²SCAN": 0.99, "HISS": 1.11, "r²SCAN": 0.74}, "barrier_on_the_curves_eV": {"HSE06": "not found, as the level stops moving", "DD-r²SCAN": "not found, as the level stops moving", "HISS": "not found, as the level stops moving", "r²SCAN": "not found, as the level stops moving"}, "Marcus's_barrier_eV": {"HSE06": 1.34, "DD-r²SCAN": 1.92, "HISS": 1.42, "r²SCAN": 1.51}, "emitted_light_eV": {"HSE06": 0.81, "DD-r²SCAN": 0.88, "HISS": 0.94, "r²SCAN": 0.66}, "its_width_at_0_K_eV": {"HSE06": 0.12, "DD-r²SCAN": 0.11, "HISS": 0.13, "r²SCAN": 0.09}, "absorbed_light_that_frees_the_carrier_eV": {"HSE06": 1.05, "DD-r²SCAN": 1.09, "HISS": 1.26}, "no_cross_section": "The curves give none."}, "hole_capture": {"reaction": "Sb_Si–v_Si(0) + h⁺ → Sb_Si–v_Si(+1)", "centre": "neutral", "energy_released_eV": {"HSE06": 0.2, "DD-r²SCAN": 0.16, "HISS": 0.31, "r²SCAN": 0.03}, "barrier_on_the_curves_eV": {"HSE06": 0.03, "DD-r²SCAN": 0.01, "HISS": 0.06, "r²SCAN": 0.0}, "Marcus's_barrier_eV": {"HSE06": 0.01, "DD-r²SCAN": 0.01, "HISS": 0.04, "r²SCAN": 0.01}, "emitted_light_eV": {"HSE06": 0.08, "DD-r²SCAN": 0.06, "HISS": 0.16}, "its_width_at_0_K_eV": {"HISS": 0.12}, "absorbed_light_that_frees_the_carrier_eV": {"HSE06": 0.33, "DD-r²SCAN": 0.27, "HISS": 0.47, "r²SCAN": 0.11}, "direct_multiphonon_cross_section_at_300_K_cm²": {"HSE06": 2.1e-14, "DD-r²SCAN": 2.3e-14, "HISS": 6.8e-15, "r²SCAN": 1e-14}, "its_range_among_the_hybrids_in_decades": 0.5, "in_HSE06": {"coupling_eV_per_u½Å": 0.023, "coupling_taken_at": "Sb_Si–v_Si(+1)", "Sommerfeld_factor_at_300_K": 1.0, "coefficient_at_300_K_cm³_per_s": 3.2e-07, "cross_section_cm²": {"150 K": 2.1e-14, "450 K": 1.9e-14}, "its_activation_energy_near_300_K_eV": 0.0}}, "agreement_between_methods": {"the_level_lies": {"in the gap's lower half": "HSE06, DD-r²SCAN, HISS and r²SCAN"}, "the_electron's_capture_is": {"inverted": "HSE06, DD-r²SCAN, HISS and r²SCAN"}, "the_hole's_capture_is": {"inverted": "HSE06, DD-r²SCAN and HISS", "not inverted": "r²SCAN"}, "range_of_λ_among_the_hybrids_as_percent_of_its_mean": 43}, "atoms_in_HSE06": {"orbital_that_takes_the_carrier": "By Löwdin's projections at x = 0.5 and one k-point, which can make like atoms differ, it has 51% on Si5 (mostly p), and 13% on the half of the atoms that is furthest from the defect.", "bonds_and_near_distances_that_change_most_Å_from_+1_to_0": ["Si5–Si1 3.897 → 3.683", "Si5–Si2 3.897 → 3.684", "Si5–Sb1 3.718 → 3.590", "Si12–Si9 2.396 → 2.363", "Si13–Si10 2.386 → 2.361", "Si14–Si11 2.386 → 2.361", "Si6–Sb1 2.616 → 2.592", "Si7–Si2 2.494 → 2.511", "Si8–Si1 2.494 → 2.511"], "shortest_distances_between_a_vacancy's_neighbours_Å": ["Si–Si 3.00 → 2.90 (3.85 in the perfect crystal)", "Sb–Si 3.49 → 3.43 (3.85 in the perfect crystal)", "Si–Sb 3.49 → 3.43 (3.85 in the perfect crystal)", "Si–Sb 3.72 → 3.59 (3.85 in the perfect crystal)", "Si–Si 3.90 → 3.68 (3.85 in the perfect crystal)", "Si–Si 3.90 → 3.68 (3.85 in the perfect crystal)"], "columns": "atom | place at x = 0, in Å from the defect's middle | move to x = 1, in Å | moments at x = 0 and 1, in μB", "nearest_atoms": ["Sb1 | 0.63 0.56 -0.56 | -0.04 0.03 -0.03 | 0.00 0.04", "Si1 | -2.05 -1.66 -0.46 | 0.01 0.04 0.03 | 0.00 0.03", "Si2 | -2.05 0.46 1.66 | 0.01 -0.03 -0.04 | 0.00 0.03", "Si3 | 2.19 2.23 0.59 | -0.01 -0.01 0.00 | 0.00 0.00", "Si4 | 2.19 -0.59 -2.23 | -0.01 0.00 0.01 | 0.00 0.00", "Si5 | 0.90 -2.06 2.06 | -0.14 0.11 -0.11 | 0.00 0.45", "Si6 | -0.65 2.17 -2.17 | 0.00 0.03 -0.03 | 0.00 0.03", "Si7 | -0.67 1.96 3.10 | 0.01 -0.02 -0.01 | 0.00 0.00", "Si8 | -0.67 -3.10 -1.96 | 0.01 0.01 0.02 | 0.00 0.00", "Si9 | -0.68 -3.28 3.28 | 0.05 -0.01 0.01 | 0.00 0.05", "Si10 | 2.13 -3.30 0.51 | -0.02 0.01 0.06 | 0.00 0.04", "Si11 | 2.13 -0.51 3.30 | -0.02 -0.06 -0.01 | 0.00 0.04", "Si12 | 0.74 -4.64 4.64 | -0.01 -0.01 0.01 | 0.00 0.04", "Si13 | 3.47 -4.66 1.95 | 0.00 0.00 -0.01 | 0.00 0.03", "Si14 | 3.47 -1.95 4.66 | 0.00 0.01 0.00 | 0.00 0.03"]}, "curves_in_HSE06": {"columns": "x | Q in u½Å | the cell's energy in eV above its own minimum, of Sb_Si–v_Si(+1) | of Sb_Si–v_Si(0). Brackets mark a point that the curve leaves out, as one charge's electrons are changing their state there or before it, and a dash one that wasn't obtained.", "points": ["-4.02 | -6.67 | 2.592 | –", "-3.03 | -5.03 | 1.413 | (1.653)", "-2.08 | -3.46 | 0.629 | (1.012)", "-1.09 | -1.80 | 0.158 | (0.520)", "0.00 | 0.00 | 0.000 | 0.134", "0.25 | 0.41 | 0.007 | 0.077", "0.50 | 0.83 | 0.029 | 0.035", "0.75 | 1.24 | 0.065 | 0.009", "1.00 | 1.66 | 0.114 | 0.000", "2.00 | 3.32 | 0.439 | 0.149", "2.99 | 4.96 | (0.939) | 0.606", "4.01 | 6.65 | – | 1.387", "5.17 | 8.58 | – | 2.592"]}, "host_crystal": {"primitive_cell_Å": ["0.0000 2.7221 -2.7221", "-2.7221 -2.7221 0.0000", "0.0000 2.7221 2.7221"], "supercell_matrix": [[-3, -6, -3], [-3, 0, 3], [-3, 0, -3]], "nearest_image_Å": 16.3, "means_over_directions_in_HSE06": {"optical_permittivity": 11.22, "static_permittivity": 11.2}, "masses_of_one_band_and_valley_in_HSE06": {"electron": {"density_of_states": 0.32, "harmonic_mean": 0.26}, "hole": {"density_of_states": 0.57, "harmonic_mean": 0.22}}}, "notes_on_the_results": {"notes_with_values_in_HSE06_unless_they_name_another_method": ["In the search for starts Sb_Si–v_Si(+1) had another spin within 0.1 eV, so its spin is undecided.", "In the search for starts Sb_Si–v_Si(0) had another spin within 0.1 eV, so its spin is undecided.", "In HSE06, DD-r²SCAN, HISS and r²SCAN the level stops moving along the line before it reaches the conduction band. An excited state, which an extended curve may follow, or other motions could still take it there, so this doesn't show that electrons are captured slowly."]}, "run_times": ["HSE06 relaxation and search for lower electronic states in our DFT code, 3 runs (215 atoms): 34 to 36 s each on one H200.", "HSE06 in our DFT code: both charges' relaxations, the points of both curves, and the searches for lower electronic states (215 atoms): 234 s on one H200.", "HSE06 relaxation of the perfect supercell, and band edges in the primitive cell, in our DFT code (216 atoms): 23 s on one H200.", "HSE06 electron–phonon couplings with the band edges in our DFT code (215 atoms): 182 s on one H200.", "DD-r²SCAN in our DFT code: both charges' relaxations, the points of both curves, and the searches for lower electronic states (215 atoms): 355 s on one H200.", "DD-r²SCAN relaxation of the perfect supercell, and band edges in the primitive cell, in our DFT code (216 atoms): 19 s on one H200.", "HISS in our DFT code: both charges' relaxations, the points of both curves, and the searches for lower electronic states (215 atoms): 265 s on one H200.", "HISS relaxation of the perfect supercell, and band edges in the primitive cell, in our DFT code (216 atoms): 29 s on one H100.", "r²SCAN in our DFT code: both charges' relaxations, the points of both curves, and the searches for lower electronic states (215 atoms): 2,122 s on 32 vCPUs (AMD EPYC).", "r²SCAN relaxation of the perfect supercell, and band edges in the primitive cell, in our DFT code (216 atoms): 36 s on 32 vCPUs (AMD EPYC)."]}